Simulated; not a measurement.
{"material": "amorphous SiO₂/largely crystalline HfO₂ with an oxide layer of 75% Nd and 25% Sm", "family": "dipole layers between amorphous silica and largely crystalline hafnia", "design": {"dopant": "Sm", "codopant": "Nd", "share": 75}, "added_cations_1e14_per_cm2": {"Nd": 5.44, "Sm": 1.81}, "method": "Learned potentials made this structure. NEP89 quenched the two films, and PET-MAD relaxed them, and then, with every mass set to 25 u, melted the middle of the stack at 5000 K, held it at 3200 K for 4.5 ps, cooled it to 1400 K in 9 ps and then to 100 K, and relaxed it. r²SCAN in our DFT code at 500 eV (PAW, Γ point, dipole correction) then relaxed it for up to 12 steps, towards 0.12 eV/Å. Atoms tagged 0 stayed where the potentials put them, and those tagged 2 moved as one body. The undoped stacks' and crystalline oxides' values were calculated beforehand in our DFT code, with the same PAW files. A threshold shift is the vacuum step of a blank, which is the same stack with a layer of HfO₂, less this stack's. The learned potential is poor for open 4f shells, so it melted La in place of Nd, and only the DFT relaxation tells the two apart. There Nd is trivalent, with its 4f electrons held in the core, so their levels are left out of the gap. The learned potential is poor for open 4f shells, so it melted Y in place of Sm, and only the DFT relaxation tells the two apart. There Sm is trivalent, with its 4f electrons held in the core, so their levels are left out of the gap.", "check_against_measurements": "This method missed its check: for six elements, differences between mean shifts were 0.32 V off, where 0.25 was allowed and predicting no change gives 0.44. That supports a large change's direction, and not its size. The other quantities are unchecked. No measured shift was compared for Nd. No measured shift was compared for Sm.", "limits": "There is no silicon channel, gate metal or fixed charge, and the layer was put at the interface by hand. The potentials have no explicit long-range electrostatics. PET-MAD's energies favour large dipoles more than r²SCAN's do, so it probably exaggerates differences between layers. The slab's free faces can set its gap. The melt's height is fixed by an assumed volume for each oxide, which the added thickness mostly repeats.", "note": "This is one small glass. Its step scatters from glass to glass by 0.6 to 1.2 V, depending on the layer, so only the mean of many is a prediction. A state's shares are as our DFT code divides it among the atoms, and another division would give other shares.", "caution": "Some of these results are doubtful; see the notes after them.", "zero_of_the_shifts": "The blank only adds HfO₂ to HfO₂, which should shift nothing, yet its vacuum step lies 0.26 ± 0.05 V from that of the stack with no layer, for an unknown cause. So the zero of these shifts is unsure by about that much, and those from the blank were mostly more negative than the measured ones.", "threshold_shift_of_all_cells_V": {"mean": -0.48, "standard_error": 0.07, "cells": 128, "mean_from_the_stack_with_no_layer": -0.215}, "r2SCAN": {"vacuum_step_hafnia_less_silica_eV": -0.736, "slab_gap_eV": 4.285, "highest_filled_state_shares": {"O": 0.95, "Si": 0.02, "Hf": 0.01, "Nd": 0.02, "Sm": 0.0}, "lowest_empty_state_shares": {"O": 0.48, "Si": 0.06, "Hf": 0.02, "Nd": 0.42, "Sm": 0.01}, "threshold_shift_V": -1.191, "largest_force_left_eV_per_angstrom": 0.093, "dopants": {"Nd": {"effective_coordination_number": 5.54, "oxygen_bond_angstrom": 2.411, "share_of_its_oxygens_on_Si": 0.71, "share_of_its_oxygens_on_Hf": 0.43}, "Sm": {"effective_coordination_number": 5.15, "oxygen_bond_angstrom": 2.326, "share_of_its_oxygens_on_Si": 0.55, "share_of_its_oxygens_on_Hf": 0.45}}, "Si_O_Si_bridges": 38, "oxygens_on_one_Si": 20, "O_O_bonds": 0}, "structure_from_the_learned_potentials": {"cell_angstrom": [10.5, 10.5, 29.0], "elements": "O O O O Si O O Si Si Si O O Si O O O O Si Si O O O O O Si Si O Si O O O O O Si Si Si O Si Si Si Si O O O O O O Si O O O O O O O O O O Si Si Si O O Si O O Si O O O Si O O O O O Hf O O Hf O O O O Hf O O O O O O O Hf O Hf O Hf O O Hf O O Hf Hf Hf Hf O Hf Hf O O Hf O O Hf O O O O O O Hf Hf O Hf O O O O O Hf Hf Hf O O Hf O Hf O O Hf O O O O O O O O Nd Sm O Nd O Nd O Nd Nd Nd O O Sm O O", "tags": "10110100000110001001000101100101011111111000110110010101111011101001000121111222212212211111221112221112111221121212212121112112121222221221122211111111111111111111", "positions_angstrom": [[1.476, 8.351, 9.778], [8.428, 9.501, 7.199], [1.219, 2.388, 9.411], [9.878, 10.322, 9.508], [6.46, 1.243, 5.722], [8.584, 7.576, 11.71], [7.334, 5.438, 5.439], [0.918, 10.482, 6.236], [5.293, 10.36, 7.967], [8.407, 6.592, 5.898], [3.147, 2.494, 5.805], [0.557, 7.576, 12.837], [7.266, 8.242, 11.048], [2.041, 4.934, 5.776], [6.105, 4.55, 7.689], [6.341, 0.931, 7.315], [5.213, 0.094, 9.56], [0.314, 2.493, 8.049], [7.405, 8.448, 7.894], [1.654, 0.525, 11.379], [0.814, 1.424, 6.959], [8.409, 8.034, 5.067], [5.873, 8.886, 7.506], [4.67, 5.31, 9.812], [0.693, 5.272, 6.643], [6.078, 0.081, 12.836], [9.823, 1.859, 11.073], [3.574, 0.929, 5.85], [9.287, 2.164, 8.442], [5.311, 2.769, 9.565], [3.861, 0.274, 7.326], [6.981, 9.587, 11.934], [2.281, 0.068, 5.338], [0.258, 9.118, 8.888], [3.946, 3.976, 15.225], [9.472, 7.225, 13.051], [3.166, 5.299, 14.637], [0.734, 6.822, 9.314], [9.095, 1.239, 9.765], [1.124, 9.563, 15.677], [0.998, 1.97, 11.022], [7.872, 6.982, 7.39], [10.147, 10.115, 5.288], [5.003, 0.852, 5.052], [6.985, 0.762, 14.002], [9.904, 7.725, 8.901], [0.218, 3.897, 7.308], [5.914, 1.407, 10.191], [9.198, 3.062, 13.951], [9.927, 5.966, 5.872], [1.153, 6.205, 7.871], [5.952, 7.33, 11.056], [7.592, 0.254, 5.062], [1.487, 3.071, 12.072], [3.555, 4.084, 7.816], [5.664, 1.372, 11.816], [3.504, 6.721, 11.794], [9.477, 5.553, 13.161], [9.28, 4.584, 14.491], [6.264, 4.364, 6.057], [4.901, 6.103, 11.245], [0.1, 4.72, 15.42], [0.78, 5.763, 10.464], [4.898, 4.13, 8.73], [7.513, 1.283, 10.06], [6.743, 2.852, 5.608], [3.355, 4.049, 6.19], [0.965, 8.03, 16.092], [0.94, 9.397, 7.44], [4.732, 4.597, 5.502], [8.635, 9.6, 5.589], [7.49, 8.644, 9.5], [4.561, 9.561, 22.132], [8.145, 5.6, 18.012], [8.34, 2.643, 18.254], [3.254, 2.543, 18.415], [9.654, 0.921, 18.142], [7.33, 0.814, 23.892], [2.032, 9.559, 21.926], [0.79, 2.561, 23.514], [7.329, 7.817, 23.904], [6.515, 8.768, 15.509], [7.329, 4.31, 23.898], [4.886, 4.315, 23.941], [4.202, 7.846, 18.454], [4.886, 7.809, 23.943], [4.565, 2.563, 22.127], [8.424, 9.825, 18.012], [8.521, 0.877, 20.199], [5.711, 2.576, 18.255], [0.613, 4.241, 20.105], [5.66, 9.18, 18.741], [6.034, 2.562, 23.521], [9.808, 9.56, 22.135], [4.476, 0.788, 18.635], [3.27, 7.772, 20.274], [7.071, 2.549, 19.854], [4.887, 0.814, 23.943], [7.28, 6.07, 21.943], [6.033, 9.561, 23.524], [3.046, 6.008, 18.226], [0.495, 5.744, 18.084], [4.637, 9.534, 15.482], [0.784, 6.062, 23.517], [1.762, 2.518, 19.757], [1.788, 9.532, 19.86], [0.66, 0.704, 19.63], [3.446, 7.811, 22.412], [6.029, 6.062, 23.524], [8.483, 4.325, 20.283], [2.61, 9.765, 14.982], [8.693, 7.813, 22.425], [3.108, 9.634, 18.302], [7.279, 9.563, 21.939], [7.228, 5.955, 19.78], [4.563, 6.063, 22.124], [10.142, 4.315, 23.945], [4.823, 4.511, 16.571], [2.083, 7.814, 23.89], [8.763, 7.776, 14.376], [9.809, 6.065, 22.131], [1.663, 6.068, 19.791], [7.354, 9.659, 19.72], [3.166, 0.812, 20.304], [3.449, 4.312, 22.409], [5.98, 0.815, 19.997], [8.92, 1.279, 16.181], [2.036, 2.564, 21.926], [0.753, 7.88, 19.788], [2.083, 4.308, 23.883], [4.442, 4.292, 18.637], [3.451, 0.812, 22.409], [8.697, 4.314, 22.424], [10.142, 0.813, 23.944], [9.812, 2.565, 22.131], [0.788, 9.559, 23.516], [4.248, 7.781, 16.418], [8.7, 0.813, 22.421], [2.082, 0.809, 23.88], [3.151, 4.349, 20.251], [9.732, 4.303, 18.579], [2.033, 6.068, 21.93], [10.14, 7.81, 23.948], [7.285, 2.567, 21.937], [2.756, 2.926, 15.522], [0.414, 2.718, 17.983], [5.93, 4.307, 20.03], [5.051, 0.589, 16.625], [5.211, 3.251, 14.433], [6.887, 3.41, 12.905], [1.73, 6.107, 16.305], [8.017, 7.792, 20.226], [1.706, 5.291, 12.47], [5.65, 6.376, 18.546], [0.643, 2.121, 15.275], [0.748, 0.11, 16.903], [2.241, 9.141, 12.334], [6.799, 2.404, 16.218], [6.64, 6.564, 16.244], [7.756, 4.781, 15.087], [5.642, 5.022, 12.192], [8.447, 9.824, 15.173], [0.123, 10.138, 14.491], [4.742, 9.872, 13.402]]}, "structure_after_r2SCAN": {"cell_angstrom": [10.5, 10.5, 29.0], "elements": "O O O O Si O O Si Si Si O O Si O O O O Si Si O O O O O Si Si O Si O O O O O Si Si Si O Si Si Si Si O O O O O O Si O O O O O O O O O O Si Si Si O O Si O O Si O O O Si O O O O O Hf O O Hf O O O O Hf O O O O O O O Hf O Hf O Hf O O Hf O O Hf Hf Hf Hf O Hf Hf O O Hf O O Hf O O O O O O Hf Hf O Hf O O O O O Hf Hf Hf O O Hf O Hf O O Hf O O O O O O O O Nd Sm O Nd O Nd O Nd Nd Nd O O Sm O O", "tags": "10110100000110001001000101100101011111111000110110010101111011101001000121111222212212211111221112221112111221121212212121112112121222221221122211111111111111111111", "positions_angstrom": [[1.324, 8.268, 9.796], [8.428, 9.501, 7.199], [1.214, 2.416, 9.416], [9.821, 10.287, 9.449], [6.46, 1.243, 5.722], [8.452, 7.444, 11.61], [7.334, 5.438, 5.439], [0.918, 10.482, 6.236], [5.293, 10.36, 7.967], [8.407, 6.592, 5.898], [3.147, 2.494, 5.805], [0.439, 7.338, 12.78], [7.174, 8.223, 10.997], [2.041, 4.934, 5.776], [6.105, 4.55, 7.689], [6.341, 0.931, 7.315], [5.178, 0.08, 9.548], [0.314, 2.493, 8.049], [7.405, 8.448, 7.894], [1.673, 0.458, 11.237], [0.814, 1.424, 6.959], [8.409, 8.034, 5.067], [5.873, 8.886, 7.506], [4.662, 5.276, 9.838], [0.693, 5.272, 6.643], [5.883, -0.028, 12.72], [9.814, 1.752, 11.046], [3.574, 0.929, 5.85], [9.287, 2.164, 8.442], [5.326, 2.787, 9.589], [3.861, 0.274, 7.326], [6.945, 9.552, 11.916], [2.281, 0.068, 5.338], [0.196, 9.096, 8.845], [3.538, 3.758, 14.876], [9.335, 7.025, 12.938], [2.764, 5.059, 14.217], [0.563, 6.788, 9.256], [9.07, 1.206, 9.734], [0.874, 9.534, 15.319], [0.971, 1.884, 10.997], [7.872, 6.982, 7.39], [10.147, 10.115, 5.288], [5.003, 0.852, 5.052], [6.594, 0.549, 14.04], [9.814, 7.73, 8.753], [0.218, 3.897, 7.308], [5.901, 1.382, 10.15], [8.73, 2.916, 13.54], [9.927, 5.966, 5.872], [1.153, 6.205, 7.871], [5.775, 7.443, 10.9], [7.592, 0.254, 5.062], [1.338, 2.949, 12.146], [3.555, 4.084, 7.816], [5.595, 1.325, 11.755], [3.272, 6.781, 11.584], [9.334, 5.358, 12.984], [8.883, 4.368, 14.231], [6.264, 4.364, 6.057], [4.749, 6.224, 11.2], [-0.456, 4.381, 15.355], [0.402, 5.662, 10.315], [4.898, 4.13, 8.73], [7.487, 1.258, 10.018], [6.743, 2.852, 5.608], [3.355, 4.049, 6.19], [0.579, 8.06, 15.839], [0.94, 9.397, 7.44], [4.732, 4.597, 5.502], [8.635, 9.6, 5.589], [7.484, 8.675, 9.484], [4.188, 9.489, 21.698], [7.713, 5.518, 17.549], [7.969, 2.582, 17.808], [2.896, 2.473, 18.019], [9.341, 0.928, 17.756], [6.957, 0.743, 23.458], [1.659, 9.488, 21.492], [0.417, 2.49, 23.08], [6.956, 7.746, 23.469], [6.193, 8.469, 15.176], [6.956, 4.238, 23.464], [4.513, 4.244, 23.506], [3.834, 7.751, 18.043], [4.513, 7.738, 23.509], [4.192, 2.492, 21.693], [8.094, 9.782, 17.552], [8.173, 0.816, 19.757], [5.345, 2.524, 17.842], [0.234, 4.208, 19.663], [5.362, 8.976, 18.364], [5.662, 2.49, 23.087], [9.435, 9.489, 21.701], [4.103, 0.754, 18.222], [2.893, 7.701, 19.851], [6.715, 2.483, 19.416], [4.514, 0.742, 23.509], [6.908, 5.998, 21.509], [5.66, 9.489, 23.09], [2.642, 5.926, 17.835], [0.064, 5.786, 17.711], [4.408, 9.374, 15.15], [0.411, 5.99, 23.083], [1.389, 2.482, 19.34], [1.449, 9.474, 19.43], [0.319, 0.631, 19.233], [3.073, 7.74, 21.978], [5.656, 5.991, 23.09], [8.127, 4.27, 19.823], [2.374, 9.597, 14.627], [8.32, 7.742, 21.991], [2.791, 9.559, 17.871], [6.906, 9.491, 21.505], [6.859, 5.876, 19.342], [4.19, 5.992, 21.69], [9.769, 4.244, 23.511], [4.389, 4.436, 16.166], [1.71, 7.743, 23.456], [8.603, 7.496, 14.266], [9.436, 5.994, 21.697], [1.262, 6.032, 19.388], [7.022, 9.567, 19.282], [2.816, 0.73, 19.888], [3.076, 4.241, 21.975], [5.645, 0.717, 19.527], [8.675, 1.244, 15.8], [1.663, 2.492, 21.492], [0.377, 7.85, 19.404], [1.71, 4.237, 23.449], [4.082, 4.23, 18.254], [3.078, 0.74, 21.975], [8.324, 4.242, 21.99], [9.77, 0.742, 23.509], [9.439, 2.494, 21.697], [0.415, 9.488, 23.082], [3.852, 7.624, 16.014], [8.327, 0.741, 21.987], [1.71, 0.738, 23.446], [2.777, 4.271, 19.839], [9.374, 4.266, 18.085], [1.66, 5.996, 21.496], [9.767, 7.738, 23.513], [6.912, 2.496, 21.503], [2.37, 2.719, 15.214], [0.072, 2.653, 17.649], [5.57, 4.224, 19.646], [4.81, 0.428, 16.294], [4.84, 3.046, 14.124], [6.479, 3.46, 12.676], [1.337, 6.049, 15.897], [7.68, 7.707, 19.794], [1.538, 5.22, 12.177], [5.238, 6.224, 18.136], [0.252, 1.97, 14.738], [0.47, 0.133, 16.476], [2.08, 9.02, 12.209], [6.48, 2.192, 15.846], [6.139, 6.279, 15.856], [7.319, 4.577, 14.727], [5.44, 5.327, 12.336], [8.225, 9.55, 15.131], [-0.072, 10.064, 14.07], [4.498, 9.703, 13.06]]}, "notes_on_the_results": {"known_limit": "Where our DFT code holds a lanthanide's 4f shell in the core, it uses pslibrary's PAW files with an added f projector. That projector was set by agreement with VASP, so a repeat in VASP isn't wholly independent. "}, "run_times": ["melt and quench of 2 cells with the learned potential PET-MAD, 64 runs (164 atoms): 2,916 to 4,838 s each on 4 vCPUs (AMD EPYC, Intel Xeon).", "r²SCAN relaxation in our DFT code, 128 runs (164 atoms): 154 to 1,115 s each on 16 vCPUs (AMD EPYC, Intel Xeon).", "HSE06 single point in our DFT code, 4 runs (164 atoms): 474 to 1,267 s each on 16 vCPUs (AMD EPYC, Intel Xeon)."]}